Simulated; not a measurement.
{"formula": "Pb7Bi4Se13", "space_group": "C2/m", "property": "relaxed structure and ground state", "method": {"name": "vdW-DF2", "program": "VASP 6.6.1", "in_general": "The crystal is relaxed with density functional theory in VASP, a plane-wave PAW code, using vdW-DF2, a nonlocal van der Waals functional, with spin. DFT starts from a learned potential's guess (PET-MAD or PET-OMat) where that lies near the starting structure, and from the starting structure too where the guess goes far. A few collinear magnetic orders are tried wherever a moment survives, and the relaxation keeps the starting symmetry unless such an order lowers it. All this is at 0 K, for perfectly ordered crystals, without zero-point energy, spin–orbit coupling or a Hubbard U. VASP gives the energies, forces and stresses, and our own optimiser moves the atoms and the cell, with the stress corrected for the finite cutoff.", "caveats": ["Spin–orbit coupling, which is left out, may narrow or close this gap. In our tests on 266 insulators with bismuth, pooled over methods from PBE and r²SCAN to hybrids and G₀W₀, it took 0.45 eV off the gap in the median, and up to 1.7.", "The real crystal has Pb and Bi partly mixed. This is an ordered model of it."]}, "values": {"volume_Å3_per_atom": 33.41, "density_g_per_cm3": 6.86, "formation_energy_eV_per_atom": -0.517, "band_gap_eV": 0.68, "least_direct_gap_eV": 0.71, "magnetic_order": "none"}, "structure": {"cell": {"a": 14.782, "b": 4.422, "c": 24.709, "beta": 96.95}, "sites": [["Pb", "2a", 0, 0, 0], ["Pb", "4i", 0.1445, 0, 0.5424], ["Pb", "4i", 0.257, 0, 0.2869], ["Pb", "4i", 0.4778, 0, 0.1626], ["Bi", "4i", 0.2568, 0, 0.9134], ["Bi", "4i", 0.4399, 0, 0.6237], ["Se", "2d", 0, 0.5, 0.5], ["Se", "4i", 0.0743, 0, 0.6514], ["Se", "4i", 0.1227, 0, 0.1162], ["Se", "4i", 0.1498, 0, 0.8081], ["Se", "4i", 0.2096, 0, 0.4092], ["Se", "4i", 0.3686, 0, 0.041], ["Se", "4i", 0.3824, 0, 0.7307]], "relaxed_in": "vdW-DF2", "starting_structure": "a calculated one from the Materials Project", "before_relaxation": {"space_group": "C2/m", "cell": {"a": 14.303, "b": 4.3, "c": 23.938, "beta": 97.31}, "sites": [["Pb", "2a", 0, 0, 0], ["Pb", "4i", 0.1465, 0, 0.542], ["Pb", "4i", 0.2673, 0, 0.2819], ["Pb", "4i", 0.4892, 0, 0.1632], ["Bi", "4i", 0.2515, 0, 0.9133], ["Bi", "4i", 0.4385, 0, 0.6227], ["Se", "2d", 0, 0.5, 0.5], ["Se", "4i", 0.0767, 0, 0.6525], ["Se", "4i", 0.1264, 0, 0.1182], ["Se", "4i", 0.1423, 0, 0.8068], ["Se", "4i", 0.2078, 0, 0.4104], ["Se", "4i", 0.3684, 0, 0.0399], ["Se", "4i", 0.3769, 0, 0.7303]]}}, "notes_on_the_results": {"notes": ["Relaxed Pb₇Bi₄Se₁₃: space group C2/m, 24 atoms in the primitive cell, 33.41 Å³ per atom, 6.86 g/cm³", "Neighbours: Pb1, Pb2 and Pb4 have 6 Se at 3.00 to 3.54 Å. Pb3 has 7 Se at 3.02 to 3.62 Å. Bi1 and Bi2 have 6 Se at 2.87 to 3.38 Å [BiSe₆ octahedron, uneven bonds, angles 85 to 96°]. Se1 has 4 Pb at 3.16 Å and 2 Bi at 3.29 Å. Se2 has 2 Bi at 3.00 Å and 3 Pb (1 at 3.00 and 2 at 3.54 Å). Se3 has 2 Bi at 2.98 Å and 3 Pb (1 at 3.20 and 2 at 3.38 Å). Se4 has 1 Bi at 2.88 Å and 4 Pb (2 at 3.05 and 2 at 3.62 Å). Se5 has 2 Bi at 3.16 Å and 4 Pb (1 at 3.19, 2 at 3.22 and 1 at 3.54 Å). Se6 has 3 Bi (2 at 3.18 and 1 at 3.38 Å) and 3 Pb (2 at 3.19 and 1 at 3.23 Å). Se7 has 1 Bi at 2.87 Å and 3 Pb (2 at 3.02 and 1 at 3.15 Å).", "DFT ends in this structure both from the starting structure and from a learned potential's guess.", "Formation energy: −0.517 eV per atom, from fcc Pb (space group Fm-3m), rhombohedral Bi (space group R-3m) and trigonal Se (space group P3_121).", "Magnetism: no moments survive from a start with parallel spins.", "Band gap (vdW-DF2): 0.68 eV, indirect, from a point near k = (0.75, 0, −0.31) to the zone-boundary point k = (1, 0, −0.5). At their nearest, the two edges' k-points lie 0.11 Å⁻¹ apart. The least direct gap is 0.71 eV, at the zone-boundary point k = (1, 0, −0.5). Spin–orbit coupling, which is left out, may narrow or close this gap. In our tests on 266 insulators with bismuth, pooled over methods from PBE and r²SCAN to hybrids and G₀W₀, it took 0.45 eV off the gap in the median, and up to 1.7. Here k is in the reciprocal axes of the conventional cell."]}, "run_times": {"this_calculation": ["The learned potential PET-MAD, first guess at the structure, which DFT may not use (24 atoms): 15 s on 4 vCPUs (AMD EPYC).", "VASP, vdW-DF2 single point, 2 runs (24 atoms, 12 k-points, spin-polarised, light settings): 2.0 to 4.5 min each on 32 vCPUs.", "The learned potential PET-OMat, finite-difference Hessian to precondition DFT's relaxation, 3 runs (24 atoms): 9 to 15 s each on 4 vCPUs, summing to 36 s.", "VASP, vdW-DF2 relaxation, 3 runs (24 atoms): from 7.2 min (12 k-points, 5 steps) to 69 min (20 k-points, 8 steps) on 32 vCPUs, summing to 94 min.", "VASP, vdW-DF2 single point with band energies (24 atoms, 40 k-points, bands at 94 k-points): 22 min on 32 vCPUs (AMD EPYC).", "Together these used 65 vCPU-hours."]}}